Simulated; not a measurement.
{"layers_of": "OH", "formula": "HO", "series": "Only the coverage changes.", "face": "RuAl(110)", "about": "Part of a network of reactions for the thermal atomic layer deposition of RuAl on itself. The slab was cut from the crystal at rev-vdW-DF2's lattice (a = 2.993 Å), and is 6.3 Å thick, with its lowest 50% of atoms held and Al and Ru outermost. In rev-vdW-DF2 its surface energy is 42% above that of the lowest face that was tried, (100), at chemical potentials midway between those of the film's equilibria with its two neighbouring solids. In rev-vdW-DF2's tests of this slab with Cl, CO and an adatom, a finer k-mesh than the energies' moved an energy of adsorption by up to 0.007 eV (0.4%), a wider cell (where the site was the same) by 0.01 eV (0.6%), and more held layers by 0.05 eV (2.7%), where the percentages are of those energies' mean size. The clean slab has no moment in rev-vdW-DF2, but r²SCAN+rVV10 has a magnetic state that is 1 meV an atom lower, which isn't used.", "method": "Plane-wave PAW DFT in our DFT code. rev-vdW-DF2 made the structures and vibrations, from starts that learned potentials proposed, and r²SCAN+rVV10, optB88-vdW and RPBE are single points on those structures. optB88-vdW is close kin to rev-vdW-DF2, so their agreement shows little. RPBE has no dispersion, so it binds large fragments too weakly, to the slab and to each other. A star marks what is adsorbed. Energies are electronic, with no zero-point energy unless they say so. PET-MAD ran with D3 dispersion. The slab is Al32Ru32, with its lowest 32 atoms held, in a cell of 1.01 nm² by 22.5 Å, with a dipole correction. Its k-mesh is 2×2 shifted for structures and 3×3 for energies, which are extrapolated from a Gaussian smearing of 0.2 eV. Each energy had a search for lower electronic states. rev-vdW-DF2's also tested for a magnet, and the other methods have spin only where it found one. Each layer is the lowest that was found with every copy whole and touching the slab, and with no atom of the slab over about 1.8 Å from its site. It has to repeat with the cell, so an order that doesn't fit is missed. Copies may not come within bonding distance, of about 1.25 single bonds, except by metal, Si or B atoms, or as bare P. Nothing here tests a layer against breaking up, or against a compound of the film.", "known_errors": ["Against 9 binding energies of H, O and small molecules on Ru, Rh and Ir, derived from measurements, the mean absolute error was 0.33 eV (29% of the mean size) in rev-vdW-DF2, 0.49 (43%) in r²SCAN+rVV10, 0.33 (29%) in optB88-vdW and 0.29 (25%) in RPBE. In rev-vdW-DF2, all of them were too strong. RPBE's error is mostly that of NH₃ and two alkanes, which it binds too weakly or not at all. In rev-vdW-DF2, 7 differences between them of over 0.2 eV (0.61 on average) were 25% off, and 100% had the right sign. So rev-vdW-DF2 missed our pass mark (0.2 eV and 25%, with differences under 50% off and 85% right in sign). Trends between faces are barely tested. No measured case had a halogen, a precursor or a large ligand, or was on Mo or a compound.", "Against the 7 densest layers seen in vacuum on Ru and Rh, the mean absolute error was 0.10 of a layer (17% of the mean size) in rev-vdW-DF2, 0.14 (23%) in r²SCAN+rVV10, 0.10 (17%) in optB88-vdW and 0.08 (14%) in RPBE. Ours end where one more molecule binds by under 30 kT, partly at assumed temperatures, and Cl's and Br's were 56% and 31% too dense in rev-vdW-DF2, though slow sticking may limit the measured ones. Against 2 measured falls of binding with coverage on Ru, the mean absolute error was 0.18 eV (41% of the mean size) in rev-vdW-DF2, 0.15 (34%) in r²SCAN+rVV10, 0.18 (40%) in optB88-vdW and 0.07 (16%) in RPBE. So rev-vdW-DF2 met our pass mark (20% in the layers, and 0.2 eV and 50% in the falls). No measured case was of a large ligand, or on Mo or a compound.", "For 42 random fragments and faces, a search twice as long from another seed differed by 0.010 eV a copy on average over 216 counts (4% of their mean change with coverage), and 0.24 at worst, where no atom of the slab had moved by over 0.8 Å. Where one had, it was 0.037 eV a copy on average over 69 counts (11% of their mean change with coverage), and 0.23 at worst.", "In 54 random cases with no spin in the narrower cells, VASP's r²SCAN+rVV10 gave the changes in a copy's mean energy with coverage within 0.011 eV of this program's on average (2.4% of their mean size), and 0.05 eV at worst."], "search": "At each count the learned potential PET-MAD began 80 to 96 relaxations, of ordered and random arrangements and of changes to the lowest. Another learned potential also ranked the lowest, with short anneals. DFT relaxed up to 4 of each count, and a lower one may exist.", "reaction": "H2O(g) → OH* + 0.5 H2(g)", "how_to_read": "A further copy's energy is the mean for those added since the row before. Structures have z from the clean slab's highest atom. Distances between copies leave out H. Only the last listed copy vibrates, with everything else still, and it needn't be a typical one.", "clean_face_in_rev-vdW-DF2": {"sides_Å": [[10.37, 0.0], [-3.46, 9.77]], "repeats_of_its_smallest_cell": 8, "work_function_eV": 4.91, "highest_atoms_Å": "Al 6.91 6.11 -2.12; Al 1.73 6.11 -2.12; Al 5.18 3.67 -2.12; Al 8.64 1.22 -2.12; Al 0.00 3.67 -2.12; Al 3.46 1.22 -2.12; Al 3.46 8.55 -2.12; Al -1.73 8.55 -2.12; Ru 4.32 6.11 -2.13; Ru -0.86 6.11 -2.13; Ru 2.59 3.67 -2.13; Ru 6.05 1.22 -2.13; Ru 7.78 3.67 -2.13; Ru 0.86 1.22 -2.13; Ru 0.86 8.55 -2.13; Ru 6.05 8.55 -2.13; Al 5.18 7.33 0.00; Al 0.00 7.33 0.00; Al 3.46 4.89 0.00; Al 6.91 2.44 0.00; Al -1.72 4.88 0.00; Al 1.73 2.44 0.00; Al 5.18 0.00 0.00; Al 0.00 0.00 0.00; Ru 6.05 4.89 -0.03; Ru 0.87 4.89 -0.03; Ru 4.32 2.44 -0.03; Ru 7.78 0.00 -0.03; Ru -0.86 2.44 -0.03; Ru 2.59 0.00 -0.03; Ru 2.59 7.33 -0.03; Ru -2.59 7.33 -0.03"}, "layers": [{"copies": 1, "per_nm²": 1.0, "each_further_copy_eV": {"rev-vdW-DF2": -0.8, "r²SCAN+rVV10": -0.86, "optB88-vdW": -0.87, "RPBE": -0.28, "range": "0.59 eV, 84% of their mean size (0.07 eV without RPBE)", "signs": "agree"}, "in_rev-vdW-DF2": {"copies_by_their_bonds": {"O to 2 Al": 1}, "bonds_to_the_slab_Å": {"O–Al": "1.97"}, "mean_bader_charge_e": -0.85, "work_function_eV": 4.5, "largest_move_of_a_slab_atom_Å": 0.14, "the_last_copy's_wavenumbers_cm-1": "111 243 377 463 713 3595", "structure_Å": "O 0.71 1.33 1.31; H 0.62 1.39 2.28"}}, {"copies": 4, "per_nm²": 3.9, "each_further_copy_eV": {"rev-vdW-DF2": -0.81, "r²SCAN+rVV10": -0.91, "optB88-vdW": -0.88, "RPBE": -0.29, "range": "0.62 eV, 86% of their mean size (0.10 eV without RPBE)", "signs": "agree"}, "mean_of_all_copies_eV": {"rev-vdW-DF2": -0.81, "r²SCAN+rVV10": -0.9, "optB88-vdW": -0.88, "RPBE": -0.29}, "in_rev-vdW-DF2": {"copies_by_their_bonds": {"O to 2 Al": 4}, "bonds_to_the_slab_Å": {"O–Al": "1.95 to 1.99"}, "to_the_nearest_other_copy_Å": "2.95", "mean_bader_charge_e": -0.86, "work_function_eV": 3.4, "largest_move_of_a_slab_atom_Å": 0.14, "the_last_copy's_wavenumbers_cm-1": "123 270 379 430 701 3588", "structure_Å": "O 7.62 3.74 1.33; H 7.54 3.85 2.30; O 2.74 3.59 1.33; H 2.81 3.49 2.30; O 4.44 6.00 1.33; H 4.55 5.96 2.30; O 5.93 1.33 1.33; H 5.81 1.37 2.30"}}, {"copies": 6, "per_nm²": 5.9, "each_further_copy_eV": {"rev-vdW-DF2": -0.77, "r²SCAN+rVV10": -0.87, "optB88-vdW": -0.84, "RPBE": -0.24, "range": "0.63 eV, 93% of their mean size (0.10 eV without RPBE)", "signs": "agree"}, "mean_of_all_copies_eV": {"rev-vdW-DF2": -0.8, "r²SCAN+rVV10": -0.89, "optB88-vdW": -0.87, "RPBE": -0.27}, "in_rev-vdW-DF2": {"copies_by_their_bonds": {"O to 2 Al": 6}, "bonds_to_the_slab_Å": {"O–Al": "1.95 to 1.98"}, "to_the_nearest_other_copy_Å": "2.95", "mean_bader_charge_e": -0.87, "work_function_eV": 2.79, "largest_move_of_a_slab_atom_Å": 0.15, "the_last_copy's_wavenumbers_cm-1": "137 269 354 397 679 3585", "structure_Å": "O 2.60 3.66 1.31; H 2.61 3.65 2.29; O -0.73 5.96 1.36; H -0.52 5.84 2.31; O 7.78 3.66 1.31; H 7.79 3.65 2.29; O 0.73 1.37 1.36; H 0.53 1.48 2.31; O 4.45 5.96 1.36; H 4.66 5.84 2.31; O 5.92 1.37 1.36; H 5.71 1.48 2.31"}}, {"copies": 8, "per_nm²": 7.9, "each_further_copy_eV": {"rev-vdW-DF2": -0.55, "r²SCAN+rVV10": -0.55, "optB88-vdW": -0.63, "RPBE": 0.0, "range": "0.63 eV, 146% of their mean size (0.08 eV without RPBE)", "signs": "too near zero to tell"}, "mean_of_all_copies_eV": {"rev-vdW-DF2": -0.73, "r²SCAN+rVV10": -0.81, "optB88-vdW": -0.81, "RPBE": -0.2}, "in_rev-vdW-DF2": {"copies_by_their_bonds": {"O to 2 Al and 1 Ru": 8}, "bonds_to_the_slab_Å": {"O–Al": "1.98", "O–Ru": "2.38"}, "to_the_nearest_other_copy_Å": "2.99", "mean_bader_charge_e": -0.88, "work_function_eV": 2.5, "largest_move_of_a_slab_atom_Å": 0.17, "the_last_copy's_wavenumbers_cm-1": "157 266 321 381 701 3530", "structure_Å": "O 0.64 8.71 1.39; H 0.37 8.90 2.31; O 2.37 3.82 1.39; H 2.09 4.02 2.31; O 5.83 8.71 1.39; H 5.55 8.91 2.31; O 4.10 6.27 1.39; H 3.82 6.46 2.31; O 0.64 1.38 1.39; H 0.37 1.57 2.31; O -1.09 6.27 1.39; H -1.36 6.46 2.31; O 5.83 1.38 1.39; H 5.55 1.58 2.31; O 7.55 3.82 1.39; H 7.28 4.02 2.31"}}, {"copies": 10, "per_nm²": 9.9, "each_further_copy_eV": {"rev-vdW-DF2": -0.58, "r²SCAN+rVV10": -0.81, "optB88-vdW": -0.66, "RPBE": -0.05, "range": "0.76 eV, 145% of their mean size (0.23 eV without RPBE)", "signs": "agree"}, "mean_of_all_copies_eV": {"rev-vdW-DF2": -0.7, "r²SCAN+rVV10": -0.81, "optB88-vdW": -0.78, "RPBE": -0.17}, "in_rev-vdW-DF2": {"copies_by_their_bonds": {"O to 1 Al and 1 Ru": 5, "O to 2 Al and 1 Ru": 4, "O to 2 Al": 1}, "bonds_to_the_slab_Å": {"O–Al": "1.87 to 1.99", "O–Ru": "2.20 to 2.36"}, "to_the_nearest_other_copy_Å": "2.51 to 2.80", "mean_bader_charge_e": -0.79, "work_function_eV": 3.08, "largest_move_of_a_slab_atom_Å": 0.34, "the_last_copy_is_bonded": "O to 2 Al and 1 Ru", "the_last_copy's_wavenumbers_cm-1": "173 330 404 441 692 3602", "structure_Å": "O 2.85 3.46 1.35; H 3.18 3.19 2.23; O 0.61 8.65 1.34; H 0.48 8.84 2.29; O 7.43 4.84 1.66; H 7.23 5.74 2.02; O 5.68 9.78 1.67; H 5.35 10.65 1.98; O 4.46 5.76 1.37; H 4.75 5.56 2.28; O 5.16 1.25 1.67; H 6.01 1.55 2.04; O 6.48 7.39 1.67; H 6.37 8.25 2.13; O 7.83 2.37 1.58; H 7.74 3.24 2.03; O -0.54 6.05 1.35; H -0.30 5.92 2.29; O 1.22 1.18 1.36; H 1.33 1.11 2.32"}}, {"copies": 12, "per_nm²": 11.8, "mean_of_all_copies_eV": {"rev-vdW-DF2": -0.66, "r²SCAN+rVV10": -0.77, "optB88-vdW": -0.75, "RPBE": -0.13}, "in_rev-vdW-DF2": {"copies_by_their_bonds": {"O to 1 Al and 1 Ru": 7, "O to 2 Al and 1 Ru": 2, "O to 2 Al": 1, "O to 1 Al and 2 Ru": 1, "O to 1 Al": 1}, "bonds_to_the_slab_Å": {"O–Al": "1.82 to 1.99", "O–Ru": "2.15 to 2.35"}, "to_the_nearest_other_copy_Å": "2.52 to 2.67", "mean_bader_charge_e": -0.76, "work_function_eV": 3.66, "largest_move_of_a_slab_atom_Å": 1.0, "the_last_copy_is_bonded": "O to 1 Al and 1 Ru", "the_last_copy's_wavenumbers_cm-1": "232 279 492 894 923 3291", "structure_Å": "O 5.20 4.87 1.78; H 5.45 5.76 2.14; O 0.20 6.14 1.65; H -0.63 5.71 2.02; O 3.07 3.17 1.67; H 3.73 2.69 2.22; O 0.52 3.27 1.18; H 0.37 3.49 2.12; O 6.17 7.34 1.62; H 6.05 8.19 2.10; O 8.34 4.96 1.91; H 7.61 5.54 2.21; O 9.17 0.04 1.65; H 8.88 0.91 2.01; O 5.22 1.26 1.59; H 6.06 1.62 1.96; O 1.43 0.83 1.47; H 1.62 0.58 2.39; O 7.73 2.46 1.58; H 7.85 3.36 2.00; O 0.62 8.73 1.30; H 0.46 8.90 2.25; O 2.86 6.27 1.91; H 1.89 6.22 2.13"}}, {"copies": 14, "per_nm²": 13.8, "mean_of_all_copies_eV": {"rev-vdW-DF2": -0.69, "r²SCAN+rVV10": -0.81, "optB88-vdW": -0.79, "RPBE": -0.16}, "in_rev-vdW-DF2": {"copies_by_their_bonds": {"O to 1 Al and 1 Ru": 10, "O to 2 Al": 1, "O to 1 Al and 2 Ru": 1, "O to 1 Al": 1, "O to 2 Al and 1 Ru": 1}, "bonds_to_the_slab_Å": {"O–Al": "1.81 to 1.95", "O–Ru": "2.12 to 2.38"}, "to_the_nearest_other_copy_Å": "2.47 to 2.80", "mean_bader_charge_e": -0.76, "work_function_eV": 3.74, "largest_move_of_a_slab_atom_Å": 1.48, "the_last_copy_is_bonded": "O to 1 Al and 1 Ru", "the_last_copy's_wavenumbers_cm-1": "274 310 498 924 1140 3138", "structure_Å": "O 5.64 5.79 1.84; H 6.55 5.83 2.20; O 0.64 5.76 1.97; H 1.57 5.50 2.17; O 0.78 8.66 2.64; H 1.02 8.53 3.57; O 6.74 3.15 1.58; H 7.54 3.55 2.03; O 1.39 0.09 1.59; H 1.50 0.96 2.04; O 1.20 2.64 1.52; H 1.62 3.46 1.87; O 3.58 7.31 1.57; H 3.40 6.46 2.04; O 9.06 1.04 1.06; H 8.72 0.99 1.97; O 3.01 4.70 1.81; H 3.72 4.25 2.32; O 3.22 9.81 1.89; H 3.40 8.85 2.11; O 4.55 1.85 1.95; H 5.38 2.36 2.17; O 6.28 8.28 1.26; H 6.60 8.10 2.17; O -1.41 4.23 1.68; H -0.65 4.72 2.09; O -1.59 7.30 1.88; H -1.78 8.26 2.08"}}, {"copies": 16, "per_nm²": 15.8, "mean_of_all_copies_eV": {"rev-vdW-DF2": -0.61, "r²SCAN+rVV10": -0.71, "optB88-vdW": -0.71, "RPBE": -0.05}, "in_rev-vdW-DF2": {"copies_by_their_bonds": {"O to 1 Al and 1 Ru": 6, "O to 2 Al": 3, "O to 1 Al": 3, "O to 2 Al and 1 Ru": 3, "O to 1 Al and 2 Ru": 1}, "bonds_to_the_slab_Å": {"O–Al": "1.81 to 2.13", "O–Ru": "2.13 to 2.33"}, "to_the_nearest_other_copy_Å": "2.49 to 2.69", "mean_bader_charge_e": -0.78, "work_function_eV": 3.77, "largest_move_of_a_slab_atom_Å": 1.71, "the_last_copy_is_bonded": "O to 2 Al", "the_last_copy's_wavenumbers_cm-1": "231 411 491 510 859 3516", "structure_Å": "O 7.28 4.87 1.60; H 7.50 4.00 2.01; O 6.64 7.39 1.80; H 6.91 6.47 2.06; O 2.82 3.50 2.48; H 3.76 3.15 2.39; O 4.07 8.22 2.76; H 3.47 7.63 3.25; O 5.16 2.57 1.73; H 4.85 1.69 2.09; O 2.19 6.15 2.95; H 1.65 5.68 3.61; O 1.40 7.83 1.28; H 1.64 7.27 2.12; O 8.01 2.47 1.50; H 8.36 1.61 1.86; O 5.79 9.91 1.63; H 6.00 9.26 2.34; O 3.01 10.09 1.33; H 3.36 9.46 2.08; O -1.29 8.07 0.86; H -1.57 8.02 1.80; O -0.49 5.73 1.38; H -0.16 4.93 1.88; O 1.41 1.00 1.72; H 2.20 0.66 2.23; O 0.12 3.29 2.05; H -0.29 2.70 2.71; O 0.40 10.09 1.83; H 0.48 9.23 2.29; O 4.68 5.53 1.78; H 5.31 5.04 2.35"}}], "denser_layers": "With 17 copies DFT's relaxations left no such layer: two copies came within bonding distance (4 starts). So the last row is where the search ended, and a real layer may saturate before or after it.", "unevenness": "In rev-vdW-DF2 these counts lie above patches of a thinner and a denser layer: 12 (0.48 eV a cell). Either the copies gather into islands, or the denser layer rebuilds the face, or the cell or the search missed a lower arrangement.", "lower_structures": ["In rev-vdW-DF2, with 12 in the cell, a start in which one of the slab's atoms left its site ended 1.03 eV a cell lower, so that layer is at best metastable."], "whether_the_methods_agree_on_further_copies": {"margin_eV": 0.05, "on_each_member's_sign": {"agree": 3, "disagree": 0, "too_close_to_tell": 2}, "on_each_pair's_order": {"agree": 6, "disagree": 0, "too_close_to_tell": 4}}, "doubts": ["Some of these results are doubtful; see the notes after them."], "notes_on_the_results": {"doubts": ["With 12, 14, 16 in the cell, atoms of the slab move by up to 1.7 Å, which the listed structures don't show. So those energies include a lifting of atoms or a rebuilding of the face, which wasn't searched for itself. They can lie several eV a cell above the lowest, so no further copy's energy is listed between such a row and the next."]}, "run_times": ["a search for a fragment's layers with the learned potential PET-MAD (100 atoms): 3,909 s on 16 vCPUs (AMD EPYC).", "anneals by molecular dynamics, and relaxations with a learned potential, and not DFT, 10 runs (66 to 100 atoms): 81 to 122 s each on one shared H100.", "relaxations with a learned potential, and not DFT, 10 runs (66 to 100 atoms): 1 to 5 s each on one shared H100.", "rev-vdW-DF2 relaxation of a slab in our DFT code, 38 runs (64 to 100 atoms): 22 to 694 s each on 16 vCPUs (AMD EPYC, Intel Xeon).", "rev-vdW-DF2 single point on a slab in our DFT code, with a search for lower electronic states, 10 runs (64 to 96 atoms): 40 to 566 s each on 16 vCPUs (AMD EPYC, Intel Xeon).", "r²SCAN+rVV10 single point on a slab in our DFT code, with a search for lower electronic states, 9 runs (64 to 96 atoms): 60 to 315 s each on 16 vCPUs (AMD EPYC, Intel Xeon).", "optB88-vdW single point on a slab in our DFT code, with a search for lower electronic states, 9 runs (64 to 96 atoms): 45 to 97 s each on 16 vCPUs (AMD EPYC, Intel Xeon).", "RPBE single point on a slab in our DFT code, with a search for lower electronic states, 9 runs (64 to 96 atoms): 20 to 77 s each on 16 vCPUs (AMD EPYC, Intel Xeon).", "rev-vdW-DF2 force constants of an adsorbate by finite differences in our DFT code, 8 runs (66 to 96 atoms): 114 to 216 s each on 16 vCPUs (AMD EPYC, Intel Xeon)."]}